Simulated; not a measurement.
{"formula": "ZrTi3Sb2As2", "space_group": "P3m1", "property": "electric field gradients and quadrupole couplings", "method": {"name": "r²SCAN", "program": "dft", "known_error": "In our tests on 74 crystals, 83 quadrupole couplings of various elements lay typically 10% from the measured ones, and within 25% four times in five, though small ones can be far off."}, "notes": ["The gradients are for atoms at rest. Vzz is the tensor's principal value of largest size. A coupling is the size of eQVzz/h, for the isotope's tabulated quadrupole moment Q (Stone, IAEA, INDC(NDS)-0833, 2021). A site's number counts its element's sites in the structure's order.", "Spin–orbit coupling is left out, which can move the gradients at and beside Sb. In our tests it moved some heavy elements' by next to nothing, and Bi's in Bi₂Se₃ by over half."], "values": {"sites": {"Zr": {"Vzz_1e21_V_per_m2": -1.44, "asymmetry": 0.0, "isotope": "91Zr", "quadrupole_coupling_size_MHz": 6.14, "highest_NQR_line_MHz": 1.84}, "Ti1": {"Vzz_1e21_V_per_m2": -1.24, "asymmetry": 0.0, "isotope": "49Ti", "quadrupole_coupling_size_MHz": 7.43, "highest_NQR_line_MHz": 1.59}, "Ti2": {"Vzz_1e21_V_per_m2": -1.25, "asymmetry": 0.0, "isotope": "49Ti", "quadrupole_coupling_size_MHz": 7.48, "highest_NQR_line_MHz": 1.6}, "Ti3": {"Vzz_1e21_V_per_m2": -1.37, "asymmetry": 0.0, "isotope": "49Ti", "quadrupole_coupling_size_MHz": 8.16, "highest_NQR_line_MHz": 1.75}, "Sb1": {"Vzz_1e21_V_per_m2": -5.9, "asymmetry": 0.0, "isotope": "121Sb", "quadrupole_coupling_size_MHz": 77.5, "highest_NQR_line_MHz": 23.3}, "Sb2": {"Vzz_1e21_V_per_m2": -5.17, "asymmetry": 0.0, "isotope": "121Sb", "quadrupole_coupling_size_MHz": 67.9, "highest_NQR_line_MHz": 20.4}, "As1": {"Vzz_1e21_V_per_m2": 2.6, "asymmetry": 0.0, "Vzz_axis": "along c", "isotope": "75As", "quadrupole_coupling_size_MHz": 19.5, "highest_NQR_line_MHz": 9.77}, "As2": {"Vzz_1e21_V_per_m2": 2.31, "asymmetry": 0.0, "Vzz_axis": "along c", "isotope": "75As", "quadrupole_coupling_size_MHz": 17.3, "highest_NQR_line_MHz": 8.67}}}, "structure": {"cell": {"a": 3.797, "c": 12.772}, "sites": [["Zr", "1a", 0, 0, 0], ["Ti", "1a", 0, 0, 0.293], ["Ti", "1b", "1/3", "2/3", 0.4993], ["Ti", "1b", "1/3", "2/3", 0.7793], ["Sb", "1a", 0, 0, 0.6391], ["Sb", "1b", "1/3", "2/3", 0.154], ["As", "1c", "2/3", "1/3", 0.3962], ["As", "1c", "2/3", "1/3", 0.8802]], "relaxed_in": "r²SCAN", "starting_structure": "a calculated one from the Open Quantum Materials Database"}, "ground_state": {"method": "r²SCAN", "program": "dft", "energy_above_hull_meV_per_atom": 6, "magnetic_order": "none"}, "notes_on_the_results": {"notes": ["By Löwdin's projections, As1's p orbital along the axis of Vzz holds 1.32 electrons, and the two across it 1.33 each on average; As2's p orbital along the axis of Vzz holds 1.30 electrons, and the two across it 1.31 each on average. These counts move charge from anions to cations, so they compare only between sites with like neighbours, and to about 0.03 electron. In our tests an imbalance of under 0.2 electron followed the gradient poorly.", "At Zr, Ti1, Ti2, Ti3, Sb1 and Sb2, a coarser mesh of k-points may change the gradient by up to a quarter, or by 0.04 × 10²¹ V/m² where it is small."]}, "run_times": {"this_property": ["r²SCAN single point with electric field gradients, 2 runs (8 atoms): 16 s (1,445 k-points) and 30 s (3,388 k-points) on 16 vCPUs (AMD EPYC).", "r²SCAN single point (8 atoms, 676 k-points): 34 s on 4 vCPUs (AMD EPYC).", "Together these used 15 vCPU-minutes."]}}